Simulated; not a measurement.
{"formula": "Au2ZnSn2", "space_group": "P2_1/m", "property": "Bader charges", "method": {"name": "r²SCAN, with Bader's analysis of the density", "program": "our DFT code", "known_error": "In our tests on over 100 crystals, our DFT code's and VASP's mean charges of an element differed by 0.01 e in the median, and by about 0.3 e at most, in perchlorates, where our DFT code's match a calculation with all the electrons."}, "notes": ["Sites are numbered by element in the order of the structure's list, and are given only where an element's atoms differ by 0.05 e or more.", "A Bader charge is not an oxidation state: in a salt it's usually smaller, and in an alloy it also counts how the atoms share the space.", "Our own script averages the atoms' charges, and gives any maximum of the density on a bond between two like atoms of a non-metal or metalloid to those atoms.", "Electrons between the atoms, as in an electride, count as an atom's unless the density has a maximum there.", "The values leave out spin–orbit coupling."], "structure": {"cell": {"a": 5.831, "b": 4.111, "c": 8.783, "beta": 92.19}, "sites": [["Au", "2e", 0.0647, 0.25, 0.2323], ["Au", "2e", 0.2831, 0.25, 0.6622], ["Zn", "2e", 0.0876, 0.25, 0.9311], ["Sn", "2e", 0.5222, 0.25, 0.1428], ["Sn", "2e", 0.7437, 0.25, 0.57]], "relaxed_in": "r²SCAN", "starting_structure": "a calculated one from the Alexandria database"}, "values": {"mean_charges_e": {"Au": -0.76, "Zn": 0.41, "Sn": 0.56}, "charges_of_unlike_sites_e": {"Sn1": 0.43, "Sn2": 0.68}, "mean_basin_volumes_Å3": {"Au": 23.3, "Zn": 13.9, "Sn": 22.3}}, "ground_state": {"method": "r²SCAN", "program": "our DFT code", "energy_above_hull_meV_per_atom": 80, "magnetic_order": "none"}, "run_times": {"this_property": ["Our DFT code, r²SCAN single point with Bader charges (10 atoms, 384 k-points): 17 s on 16 vCPUs (AMD EPYC)."]}}